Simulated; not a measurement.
{"formula": "CsGd(CO3)2", "space_group": "P-1", "property": "infrared spectrum", "method": {"name": "r²SCAN, from the harmonic vibrations at Γ and the Born charges, with those charges from Berry phases, and with the electronic permittivity in HSE06", "program": "dft", "known_error": "In our tests of r²SCAN on 200 measured infrared and Raman lines of 41 crystals, half of the frequencies were within 1.6% and nine in ten within 7%, soft ones worst, but no intensity was compared with a measurement; none of those tests was on a magnet."}, "notes": ["In our tests HSE06's electronic permittivity was 5% below the measured one in MnO, and 7 to 25% below PBEsol+U's in four oxides.", "By symmetry, the optical modes are 60Ag, seen in Raman spectra alone; and 57Au, seen in infrared spectra alone.", "Only a few kinds of bond are examined in naming a mode's motion, so it may also stretch others.", "The lines are at their harmonic, transverse frequencies. Stability away from Γ wasn't calculated. Intensities are areas, averaged over directions and for a mole of the formula as it's written. A relative one has the largest as 100, and is null where symmetry forbids the line. Only the main shares of the kinetic energy are given.", "The remaining notes are on the crystal's structure and ground state.", "The gap in r²SCAN is typically 20 to 30% too narrow, by our tests.", "r²SCAN can choose the wrong magnetic order, or give one to a crystal that really has none."], "caution": "The crystal's structure or ground state is in some doubt; see the notes after the results.", "values": {"infrared_active_lines": 57, "strongest_line_cm-1": 1473, "its_intensity_km_per_mol": 1386, "total_intensity_km_per_mol": 7359, "highest_polar_longitudinal_frequency_cm-1": 1596, "lines": [{"frequency_cm-1": 51, "symmetry": "Au", "relative_intensity": 0, "raman_active": false, "kinetic_energy": "Cs 83%"}, {"frequency_cm-1": 52, "symmetry": "Au", "relative_intensity": 0, "raman_active": false, "kinetic_energy": "Cs 86%"}, {"frequency_cm-1": 53, "symmetry": "Ag", "relative_intensity": null, "raman_active": true, "kinetic_energy": "Cs 90%"}, {"frequency_cm-1": 60, "symmetry": "Ag", "relative_intensity": null, "raman_active": true, "kinetic_energy": "Cs 90%"}, {"frequency_cm-1": 61, "symmetry": "Ag", "relative_intensity": null, "raman_active": true, "kinetic_energy": "Cs 85%"}, {"frequency_cm-1": 62, "symmetry": "Au", "relative_intensity": 0, "raman_active": false, "kinetic_energy": "Cs 60%, Gd 22%, O 15%"}, {"frequency_cm-1": 62, "symmetry": "Ag", "relative_intensity": null, "raman_active": true, "kinetic_energy": "Cs 86%"}, {"frequency_cm-1": 69, "symmetry": "Au", "relative_intensity": 0, "raman_active": false, "kinetic_energy": "Cs 85%"}, {"frequency_cm-1": 70, "symmetry": "Ag", "relative_intensity": null, "raman_active": true, "kinetic_energy": "Cs 60%, Gd 21%, O 16%"}, {"frequency_cm-1": 75, "symmetry": "Ag", "relative_intensity": null, "raman_active": true, "kinetic_energy": "Cs 77%"}, {"frequency_cm-1": 78, "symmetry": "Au", "relative_intensity": 0, "raman_active": false, "kinetic_energy": "Gd 49%, Cs 43%"}, {"frequency_cm-1": 84, "symmetry": "Au", "relative_intensity": 0, "raman_active": false, "kinetic_energy": "Gd 48%, Cs 43%"}, {"frequency_cm-1": 88, "symmetry": "Ag", "relative_intensity": null, "raman_active": true, "kinetic_energy": "O 40%, Gd 40%, Cs 15%"}, {"frequency_cm-1": 92, "symmetry": "Ag", "relative_intensity": null, "raman_active": true, "kinetic_energy": "Gd 38%, Cs 36%, O 23%"}, {"frequency_cm-1": 92, "symmetry": "Au", "relative_intensity": 0, "raman_active": false, "kinetic_energy": "O 55%, Gd 24%, Cs 16%"}, {"frequency_cm-1": 99, "symmetry": "Au", "relative_intensity": 2, "raman_active": false, "kinetic_energy": "Cs 51%, Gd 30%, O 17%"}, {"frequency_cm-1": 101, "symmetry": "Ag", "relative_intensity": null, "raman_active": true, "kinetic_energy": "Gd 58%, Cs 22%, O 18%"}, {"frequency_cm-1": 107, "symmetry": "Ag", "relative_intensity": null, "raman_active": true, "kinetic_energy": "Gd 71%, O 24%"}, {"frequency_cm-1": 115, "symmetry": "Au", "relative_intensity": 0, "raman_active": false, "kinetic_energy": "O 70%, Gd 18%"}, {"frequency_cm-1": 117, "symmetry": "Ag", "relative_intensity": null, "raman_active": true, "kinetic_energy": "Gd 64%, O 30%"}, {"frequency_cm-1": 121, "symmetry": "Au", "relative_intensity": 0, "raman_active": false, "kinetic_energy": "O 56%, Gd 30%"}, {"frequency_cm-1": 126, "symmetry": "Ag", "relative_intensity": null, "raman_active": true, "kinetic_energy": "Gd 46%, O 44%"}, {"frequency_cm-1": 129, "symmetry": "Ag", "relative_intensity": null, "raman_active": true, "kinetic_energy": "Gd 44%, O 41%"}, {"frequency_cm-1": 130, "symmetry": "Au", "relative_intensity": 0, "raman_active": false, "kinetic_energy": "O 62%, Gd 26%"}, {"frequency_cm-1": 138, "symmetry": "Au", "relative_intensity": 2, "raman_active": false, "kinetic_energy": "O 76%, Gd 16%"}, {"frequency_cm-1": 141, "symmetry": "Ag", "relative_intensity": null, "raman_active": true, "kinetic_energy": "O 62%, Gd 29%"}, {"frequency_cm-1": 144, "symmetry": "Ag", "relative_intensity": null, "raman_active": true, "kinetic_energy": "O 74%"}, {"frequency_cm-1": 149, "symmetry": "Au", "relative_intensity": 0, "raman_active": false, "kinetic_energy": "O 93%", "motion": "turns CO₃ groups"}, {"frequency_cm-1": 151, "symmetry": "Ag", "relative_intensity": null, "raman_active": true, "kinetic_energy": "O 69%, Gd 19%"}, {"frequency_cm-1": 155, "symmetry": "Ag", "relative_intensity": null, "raman_active": true, "kinetic_energy": "O 92%", "motion": "turns CO₃ groups"}, {"frequency_cm-1": 156, "symmetry": "Au", "relative_intensity": 12, "raman_active": false, "kinetic_energy": "O 70%, Gd 15%", "motion": "shifts CO₃ groups"}, {"frequency_cm-1": 160, "symmetry": "Au", "relative_intensity": 3, "raman_active": false, "kinetic_energy": "O 74%"}, {"frequency_cm-1": 161, "symmetry": "Ag", "relative_intensity": null, "raman_active": true, "kinetic_energy": "O 85%", "motion": "turns CO₃ groups"}, {"frequency_cm-1": 172, "symmetry": "Ag", "relative_intensity": null, "raman_active": true, "kinetic_energy": "O 79%"}, {"frequency_cm-1": 173, "symmetry": "Au", "relative_intensity": 1, "raman_active": false, "kinetic_energy": "O 78%", "motion": "shifts CO₃ groups"}, {"frequency_cm-1": 177, "symmetry": "Ag", "relative_intensity": null, "raman_active": true, "kinetic_energy": "O 81%"}, {"frequency_cm-1": 179, "symmetry": "Au", "relative_intensity": 3, "raman_active": false, "kinetic_energy": "O 80%"}, {"frequency_cm-1": 184, "symmetry": "Ag", "relative_intensity": null, "raman_active": true, "kinetic_energy": "O 82%"}, {"frequency_cm-1": 187, "symmetry": "Au", "relative_intensity": 3, "raman_active": false, "kinetic_energy": "O 85%", "motion": "turns CO₃ groups"}, {"frequency_cm-1": 190, "symmetry": "Ag", "relative_intensity": null, "raman_active": true, "kinetic_energy": "O 83%", "motion": "shifts CO₃ groups"}, {"frequency_cm-1": 195, "symmetry": "Ag", "relative_intensity": null, "raman_active": true, "kinetic_energy": "O 85%", "motion": "turns CO₃ groups"}, {"frequency_cm-1": 196, "symmetry": "Au", "relative_intensity": 4, "raman_active": false, "kinetic_energy": "O 77%", "motion": "shifts CO₃ groups"}, {"frequency_cm-1": 199, "symmetry": "Au", "relative_intensity": 3, "raman_active": false, "kinetic_energy": "O 77%"}, {"frequency_cm-1": 203, "symmetry": "Au", "relative_intensity": 6, "raman_active": false, "kinetic_energy": "O 79%"}, {"frequency_cm-1": 206, "symmetry": "Ag", "relative_intensity": null, "raman_active": true, "kinetic_energy": "O 91%", "motion": "turns CO₃ groups"}, {"frequency_cm-1": 206, "symmetry": "Au", "relative_intensity": 5, "raman_active": false, "kinetic_energy": "O 76%", "motion": "stretches Gd–O"}, {"frequency_cm-1": 211, "symmetry": "Ag", "relative_intensity": null, "raman_active": true, "kinetic_energy": "O 76%"}, {"frequency_cm-1": 215, "symmetry": "Au", "relative_intensity": 5, "raman_active": false, "kinetic_energy": "O 86%", "motion": "turns CO₃ groups"}, {"frequency_cm-1": 216, "symmetry": "Ag", "relative_intensity": null, "raman_active": true, "kinetic_energy": "O 82%", "motion": "shifts CO₃ groups"}, {"frequency_cm-1": 222, "symmetry": "Au", "relative_intensity": 2, "raman_active": false, "kinetic_energy": "O 83%", "motion": "shifts CO₃ groups"}, {"frequency_cm-1": 223, "symmetry": "Au", "relative_intensity": 4, "raman_active": false, "kinetic_energy": "O 78%"}, {"frequency_cm-1": 223, "symmetry": "Ag", "relative_intensity": null, "raman_active": true, "kinetic_energy": "O 86%", "motion": "turns CO₃ groups"}, {"frequency_cm-1": 232, "symmetry": "Au", "relative_intensity": 2, "raman_active": false, "kinetic_energy": "O 77%", "motion": "stretches Gd–O"}, {"frequency_cm-1": 232, "symmetry": "Ag", "relative_intensity": null, "raman_active": true, "kinetic_energy": "O 91%", "motion": "turns CO₃ groups"}, {"frequency_cm-1": 237, "symmetry": "Ag", "relative_intensity": null, "raman_active": true, "kinetic_energy": "O 77%", "motion": "shifts CO₃ groups"}, {"frequency_cm-1": 240, "symmetry": "Au", "relative_intensity": 0, "raman_active": false, "kinetic_energy": "O 94%", "motion": "turns CO₃ groups"}, {"frequency_cm-1": 250, "symmetry": "Ag", "relative_intensity": null, "raman_active": true, "kinetic_energy": "O 89%", "motion": "stretches Gd–O"}, {"frequency_cm-1": 253, "symmetry": "Au", "relative_intensity": 3, "raman_active": false, "kinetic_energy": "O 87%", "motion": "turns CO₃ groups"}, {"frequency_cm-1": 253, "symmetry": "Ag", "relative_intensity": null, "raman_active": true, "kinetic_energy": "O 87%", "motion": "stretches Gd–O"}, {"frequency_cm-1": 257, "symmetry": "Ag", "relative_intensity": null, "raman_active": true, "kinetic_energy": "O 88%", "motion": "turns CO₃ groups"}, {"frequency_cm-1": 258, "symmetry": "Au", "relative_intensity": 7, "raman_active": false, "kinetic_energy": "O 81%", "motion": "stretches Gd–O"}, {"frequency_cm-1": 260, "symmetry": "Au", "relative_intensity": 6, "raman_active": false, "kinetic_energy": "O 86%", "motion": "turns CO₃ groups"}, {"frequency_cm-1": 270, "symmetry": "Ag", "relative_intensity": null, "raman_active": true, "kinetic_energy": "O 84%"}, {"frequency_cm-1": 271, "symmetry": "Au", "relative_intensity": 3, "raman_active": false, "kinetic_energy": "O 88%", "motion": "turns CO₃ groups"}, {"frequency_cm-1": 276, "symmetry": "Ag", "relative_intensity": null, "raman_active": true, "kinetic_energy": "O 80%", "motion": "shifts CO₃ groups"}, {"frequency_cm-1": 285, "symmetry": "Au", "relative_intensity": 6, "raman_active": false, "kinetic_energy": "O 79%", "motion": "stretches Gd–O"}, {"frequency_cm-1": 291, "symmetry": "Ag", "relative_intensity": null, "raman_active": true, "kinetic_energy": "O 83%", "motion": "stretches Gd–O"}, {"frequency_cm-1": 305, "symmetry": "Au", "relative_intensity": 0, "raman_active": false, "kinetic_energy": "O 82%, C 16%", "motion": "shifts CO₃ groups"}, {"frequency_cm-1": 318, "symmetry": "Ag", "relative_intensity": null, "raman_active": true, "kinetic_energy": "O 84%, C 15%", "motion": "shifts CO₃ groups"}, {"frequency_cm-1": 665, "symmetry": "Au", "relative_intensity": 0, "raman_active": false, "kinetic_energy": "O 93%", "motion": "bends CO₃ groups"}, {"frequency_cm-1": 668, "symmetry": "Au", "relative_intensity": 0, "raman_active": false, "kinetic_energy": "O 93%", "motion": "bends CO₃ groups"}, {"frequency_cm-1": 669, "symmetry": "Ag", "relative_intensity": null, "raman_active": true, "kinetic_energy": "O 93%", "motion": "bends CO₃ groups"}, {"frequency_cm-1": 672, "symmetry": "Au", "relative_intensity": 1, "raman_active": false, "kinetic_energy": "O 93%", "motion": "bends CO₃ groups"}, {"frequency_cm-1": 674, "symmetry": "Ag", "relative_intensity": null, "raman_active": true, "kinetic_energy": "O 92%", "motion": "bends CO₃ groups"}, {"frequency_cm-1": 677, "symmetry": "Ag", "relative_intensity": null, "raman_active": true, "kinetic_energy": "O 93%", "motion": "bends CO₃ groups"}, {"frequency_cm-1": 686, "symmetry": "Au", "relative_intensity": 0, "raman_active": false, "kinetic_energy": "O 94%", "motion": "bends CO₃ groups"}, {"frequency_cm-1": 687, "symmetry": "Ag", "relative_intensity": null, "raman_active": true, "kinetic_energy": "O 93%", "motion": "bends CO₃ groups"}, {"frequency_cm-1": 732, "symmetry": "Au", "relative_intensity": 0, "raman_active": false, "kinetic_energy": "O 92%", "motion": "bends CO₃ groups"}, {"frequency_cm-1": 738, "symmetry": "Ag", "relative_intensity": null, "raman_active": true, "kinetic_energy": "O 91%", "motion": "bends CO₃ groups"}, {"frequency_cm-1": 739, "symmetry": "Au", "relative_intensity": 2, "raman_active": false, "kinetic_energy": "O 92%", "motion": "bends CO₃ groups"}, {"frequency_cm-1": 743, "symmetry": "Ag", "relative_intensity": null, "raman_active": true, "kinetic_energy": "O 91%", "motion": "bends CO₃ groups"}, {"frequency_cm-1": 743, "symmetry": "Au", "relative_intensity": 0, "raman_active": false, "kinetic_energy": "O 92%", "motion": "bends CO₃ groups"}, {"frequency_cm-1": 745, "symmetry": "Ag", "relative_intensity": null, "raman_active": true, "kinetic_energy": "O 93%", "motion": "bends CO₃ groups"}, {"frequency_cm-1": 749, "symmetry": "Ag", "relative_intensity": null, "raman_active": true, "kinetic_energy": "O 90%", "motion": "bends CO₃ groups"}, {"frequency_cm-1": 758, "symmetry": "Au", "relative_intensity": 0, "raman_active": false, "kinetic_energy": "O 90%", "motion": "bends CO₃ groups"}, {"frequency_cm-1": 846, "symmetry": "Ag", "relative_intensity": null, "raman_active": true, "kinetic_energy": "C 80%, O 20%", "motion": "bends CO₃ groups"}, {"frequency_cm-1": 846, "symmetry": "Au", "relative_intensity": 5, "raman_active": false, "kinetic_energy": "C 80%, O 20%", "motion": "bends CO₃ groups"}, {"frequency_cm-1": 849, "symmetry": "Au", "relative_intensity": 0, "raman_active": false, "kinetic_energy": "C 80%, O 20%", "motion": "bends CO₃ groups"}, {"frequency_cm-1": 849, "symmetry": "Ag", "relative_intensity": null, "raman_active": true, "kinetic_energy": "C 80%, O 20%", "motion": "bends CO₃ groups"}, {"frequency_cm-1": 852, "symmetry": "Au", "relative_intensity": 5, "raman_active": false, "kinetic_energy": "C 80%, O 20%", "motion": "bends CO₃ groups"}, {"frequency_cm-1": 852, "symmetry": "Ag", "relative_intensity": null, "raman_active": true, "kinetic_energy": "C 80%, O 20%", "motion": "bends CO₃ groups"}, {"frequency_cm-1": 855, "symmetry": "Ag", "relative_intensity": null, "raman_active": true, "kinetic_energy": "C 79%, O 21%", "motion": "bends CO₃ groups"}, {"frequency_cm-1": 856, "symmetry": "Au", "relative_intensity": 0, "raman_active": false, "kinetic_energy": "C 79%, O 21%", "motion": "bends CO₃ groups"}, {"frequency_cm-1": 1077, "symmetry": "Au", "relative_intensity": 0, "raman_active": false, "kinetic_energy": "O 100%", "motion": "stretches C–O symmetrically"}, {"frequency_cm-1": 1083, "symmetry": "Ag", "relative_intensity": null, "raman_active": true, "kinetic_energy": "O 100%", "motion": "stretches C–O symmetrically"}, {"frequency_cm-1": 1088, "symmetry": "Au", "relative_intensity": 1, "raman_active": false, "kinetic_energy": "O 100%", "motion": "stretches C–O symmetrically"}, {"frequency_cm-1": 1091, "symmetry": "Au", "relative_intensity": 1, "raman_active": false, "kinetic_energy": "O 98%", "motion": "stretches C–O symmetrically"}, {"frequency_cm-1": 1092, "symmetry": "Ag", "relative_intensity": null, "raman_active": true, "kinetic_energy": "O 99%", "motion": "stretches C–O symmetrically"}, {"frequency_cm-1": 1094, "symmetry": "Ag", "relative_intensity": null, "raman_active": true, "kinetic_energy": "O 100%", "motion": "stretches C–O symmetrically"}, {"frequency_cm-1": 1105, "symmetry": "Au", "relative_intensity": 2, "raman_active": false, "kinetic_energy": "O 99%", "motion": "stretches C–O symmetrically"}, {"frequency_cm-1": 1111, "symmetry": "Ag", "relative_intensity": null, "raman_active": true, "kinetic_energy": "O 100%", "motion": "stretches C–O symmetrically"}, {"frequency_cm-1": 1379, "symmetry": "Au", "relative_intensity": 71, "raman_active": false, "kinetic_energy": "C 72%, O 28%", "motion": "stretches C–O antisymmetrically"}, {"frequency_cm-1": 1385, "symmetry": "Ag", "relative_intensity": null, "raman_active": true, "kinetic_energy": "C 71%, O 29%", "motion": "stretches C–O antisymmetrically"}, {"frequency_cm-1": 1394, "symmetry": "Au", "relative_intensity": 29, "raman_active": false, "kinetic_energy": "C 73%, O 27%", "motion": "stretches C–O antisymmetrically"}, {"frequency_cm-1": 1403, "symmetry": "Au", "relative_intensity": 56, "raman_active": false, "kinetic_energy": "C 72%, O 28%", "motion": "stretches C–O antisymmetrically"}, {"frequency_cm-1": 1407, "symmetry": "Au", "relative_intensity": 42, "raman_active": false, "kinetic_energy": "C 72%, O 28%", "motion": "stretches C–O antisymmetrically"}, {"frequency_cm-1": 1411, "symmetry": "Ag", "relative_intensity": null, "raman_active": true, "kinetic_energy": "C 71%, O 29%", "motion": "stretches C–O antisymmetrically"}, {"frequency_cm-1": 1420, "symmetry": "Ag", "relative_intensity": null, "raman_active": true, "kinetic_energy": "C 71%, O 29%", "motion": "stretches C–O antisymmetrically"}, {"frequency_cm-1": 1436, "symmetry": "Ag", "relative_intensity": null, "raman_active": true, "kinetic_energy": "C 71%, O 29%", "motion": "stretches C–O antisymmetrically"}, {"frequency_cm-1": 1469, "symmetry": "Ag", "relative_intensity": null, "raman_active": true, "kinetic_energy": "C 74%, O 26%", "motion": "stretches C–O antisymmetrically"}, {"frequency_cm-1": 1473, "symmetry": "Au", "relative_intensity": 100, "raman_active": false, "kinetic_energy": "C 74%, O 26%", "motion": "stretches C–O antisymmetrically"}, {"frequency_cm-1": 1485, "symmetry": "Au", "relative_intensity": 48, "raman_active": false, "kinetic_energy": "C 73%, O 27%", "motion": "stretches C–O antisymmetrically"}, {"frequency_cm-1": 1496, "symmetry": "Ag", "relative_intensity": null, "raman_active": true, "kinetic_energy": "C 73%, O 27%", "motion": "stretches C–O antisymmetrically"}, {"frequency_cm-1": 1507, "symmetry": "Au", "relative_intensity": 40, "raman_active": false, "kinetic_energy": "C 73%, O 27%", "motion": "stretches C–O antisymmetrically"}, {"frequency_cm-1": 1517, "symmetry": "Ag", "relative_intensity": null, "raman_active": true, "kinetic_energy": "C 73%, O 27%", "motion": "stretches C–O antisymmetrically"}, {"frequency_cm-1": 1546, "symmetry": "Au", "relative_intensity": 33, "raman_active": false, "kinetic_energy": "C 72%, O 28%", "motion": "stretches C–O antisymmetrically"}, {"frequency_cm-1": 1595, "symmetry": "Ag", "relative_intensity": null, "raman_active": true, "kinetic_energy": "C 71%, O 29%", "motion": "stretches C–O antisymmetrically"}]}, "structure": {"cell": {"a": 8.457, "b": 8.775, "c": 8.808, "alpha": 98.64, "beta": 96.65, "gamma": 115.4}, "sites": [["Cs", "2i", 0.2402, 0.1888, 0.0271], ["Cs", "2i", 0.2433, 0.0301, 0.5408], ["Gd", "2i", 0.2415, 0.714, 0.0425], ["Gd", "2i", 0.2607, 0.5213, 0.5482], ["C", "2i", 0.0038, 0.7231, 0.7129], ["C", "2i", 0.0269, 0.2956, 0.7886], ["C", "2i", 0.4141, 0.5997, 0.2664], ["C", "2i", 0.4554, 0.8578, 0.7596], ["O", "2i", 0.0473, 0.6269, 0.6171], ["O", "2i", 0.065, 0.4279, 0.9009], ["O", "2i", 0.0937, 0.7989, 0.8525], ["O", "2i", 0.1056, 0.8467, 0.2059], ["O", "2i", 0.1177, 0.3056, 0.6823], ["O", "2i", 0.1352, 0.261, 0.3396], ["O", "2i", 0.2746, 0.6181, 0.2934], ["O", "2i", 0.3902, 0.7251, 0.824], ["O", "2i", 0.4448, 0.8239, 0.6109], ["O", "2i", 0.4628, 0.6252, 0.137], ["O", "2i", 0.4737, 0.9878, 0.1599], ["O", "2i", 0.495, 0.5575, 0.3726]], "relaxed_in": "r²SCAN", "starting_structure": "a calculated one from the Materials Project"}, "ground_state": {"method": "r²SCAN", "program": "dft", "energy_above_hull_meV_per_atom": 0, "magnetic_order": "ferrimagnetic", "kind_of_order_is_decided_in_this_method": false}, "notes_on_the_results": {"notes": ["The Born charges, as means over directions and each element's atoms, are 1.40 for Cs, 3.96 for Gd, 2.22 for C and −1.64 for O. A line's dipole needn't follow from the mean Born charges, since their principal values run from 0.34 to 3.70 for C and from −3.49 to −0.63 for O.", "The remaining notes are on the crystal's structure and ground state.", "The magnetic order is undecided, since the lowest states are too close to rank with confidence. Its opposed Gd moments are equal, as in an antiferromagnet, and it counts as ferrimagnetic only because no symmetry relates their sites."]}, "run_times": {"this_property": ["r²SCAN finite-difference Γ-point phonons with their ground state (40 atoms, 18 k-points, spin-polarised): 60 min on 16 vCPUs (Intel Xeon).", "r²SCAN single point with Berry-phase polarisation, 121 runs (40 atoms, 3×3×3 k-mesh, spin-polarised): 22 s to 2.4 min each on 16 vCPUs, summing to 2.0 h.", "HSE06 single point (40 atoms, 8 k-points, spin-polarised): 73 s on 16 vCPUs (Intel Xeon).", "HSE06 DFPT permittivity and Born charges with their ground state (40 atoms, 8 k-points, further k-points of its own for the field's response, spin-polarised): 15 min on 32 vCPUs (Intel Xeon).", "Together these used 57 vCPU-hours."]}}